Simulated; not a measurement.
{"formula": "Ba3Ir(CN)3", "space_group": "P6_3/m", "property": "Seebeck coefficient against doping and temperature", "of": {"carriers": "electrons"}, "method": {"name": "Boltzmann equation at a constant relaxation time, on HSE06's bands with spin–orbit coupling, as our own script fitted them to its levels and r²SCAN's", "program": "The DFT code and BoltzTraP2 26.3.1", "known_error": "In our tests on 16 doped crystals with gaps under 1 eV in r²SCAN, it missed 66 measured coefficients by 20 μV/K in the median, and nine in ten by under 70. Our checks add no k-points between the lines that a note describes, so a value can occasionally be off by several times what they show, above all where many bands cross near an edge, as in a supercell."}, "notes": ["Each mass is that of one parabolic band with as many electrons and the same conductivity or Seebeck coefficient. Those are of the electrons alone, and count the undoped crystal's own among them.", "The values without an axis are for grains of all orientations side by side.", "While one sign of carrier conducts, the coefficient depends on how the relaxation time changes with energy, and not on its length. The second set of values has scattering in proportion to the density of states, which in doped crystals missed measurements by more, nearly always falling short, and sometimes had the wrong sign.", "The highest power factor is sought among the dopings of 10¹⁷ to 10²¹ per cm³ that give the coefficient the carriers' own sign, and leave the Fermi level within 0.5 eV of the gap.", "Doping only moves the Fermi level in the static crystal's bands, which is crude at 10²¹ per cm³. Phonon drag and polarons are left out, and whether the crystal can be so doped or so heated isn't calculated."], "caution": "Some of these results are doubtful; see the notes after them.", "structure": {"cell": {"a": 9.267, "c": 5.793}, "sites": [["Ba", "6h", 0.3757, 0.0715, 0.25], ["Ir", "2c", "1/3", "2/3", 0.25], ["C", "6h", 0.1477, 0.6994, 0.25], ["N", "6h", 0.0303, 0.7262, 0.25]], "relaxed_in": "r²SCAN", "starting_structure": "a calculated one from the Materials Project"}, "values": {"net_doping_per_cm3": [1e+18, 1e+19, 1e+20, 1e+21], "seebeck_coefficient_microvolt_per_K": {"300 K": [-444, -251, -91, -22], "600 K": [-535, -338, -156, -45], "900 K": [-571, -391, -202, -68]}, "seebeck_coefficient_with_scattering_by_density_of_states_microvolt_per_K": {"300 K": [-399, -208, -61, -6], "600 K": [-486, -290, -114, -6], "900 K": [-532, -339, -153, -11]}, "seebeck_coefficient_by_axis_microvolt_per_K": {"a": {"300 K": [-444, -251, -90, -21], "600 K": [-534, -338, -155, -41], "900 K": [-580, -390, -201, -58]}, "c": {"300 K": [-446, -253, -92, -25], "600 K": [-538, -341, -159, -63], "900 K": [-526, -398, -211, -107]}}, "conductivity_over_relaxation_time_1e18_per_ohm_m_s": {"300 K": [0.045, 0.44, 4.3, 33], "600 K": [0.043, 0.43, 4.1, 33], "900 K": [0.042, 0.41, 4.0, 31]}, "conductivity_over_relaxation_time_by_axis_1e18_per_ohm_m_s": {"a": {"300 K": [0.057, 0.57, 5.4, 42], "600 K": [0.054, 0.54, 5.3, 41], "900 K": [0.053, 0.52, 5.0, 38]}, "c": {"300 K": [0.02, 0.2, 2.0, 16], "600 K": [0.02, 0.19, 1.9, 17], "900 K": [0.02, 0.19, 1.9, 18]}}, "undoped_seebeck_coefficient_microvolt_per_K": {"600 K": -484, "900 K": -345}, "undoped_seebeck_coefficient_with_scattering_by_density_of_states_microvolt_per_K": {"600 K": -944, "900 K": -634}, "undoped_seebeck_coefficient_by_axis_microvolt_per_K": {"a": {"600 K": -799, "900 K": -580}, "c": {"600 K": 319, "900 K": 234}}, "undoped_conductivity_over_relaxation_time_1e18_per_ohm_m_s": {"600 K": 0.00014, "900 K": 0.0095}, "undoped_conductivity_over_relaxation_time_by_axis_1e18_per_ohm_m_s": {"a": {"600 K": 0.00016, "900 K": 0.01}, "c": {"600 K": 0.00012, "900 K": 0.0082}}, "undoped_carriers_of_each_sign_per_cm3": {"600 K": 2500000000000000.0, "900 K": 1.8e+17}, "fermi_level_above_the_conduction_band_bottom_eV": {"300 K": [-0.07, 0.0, 0.11, 0.47], "600 K": [-0.19, -0.07, 0.09, 0.45], "900 K": [-0.34, -0.16, 0.05, 0.43]}, "conductivity_mass_in_electron_masses": {"300 K": [0.63, 0.63, 0.66, 0.84], "600 K": [0.66, 0.66, 0.68, 0.86], "900 K": [0.69, 0.69, 0.71, 0.9]}, "seebeck_mass_in_electron_masses": {"300 K": [0.68, 0.68, 0.69, 0.73], "600 K": [0.69, 0.69, 0.7, 0.75], "900 K": [0.7, 0.7, 0.7, 0.77]}, "highest_power_factor_over_relaxation_time_1e10_W_per_m_K2_s": {"300 K": 3.8, "600 K": 10, "900 K": 18}, "doping_at_that_power_factor_per_cm3": {"300 K": 5e+19, "600 K": 1e+20, "900 K": 2e+20}, "seebeck_coefficient_at_that_power_factor_microvolt_per_K": {"300 K": -134, "600 K": -138, "900 K": -139}, "gap_of_these_bands_eV": 1.15}, "ground_state": {"method": "r²SCAN", "program": "dft", "energy_above_hull_meV_per_atom": 0, "magnetic_order": "none"}, "notes_on_the_results": {"notes": ["The bands are r²SCAN's, corrected by a fit to HSE06's own levels at 34 k-points. Near the edges the fit misses a point that is left out of it by about 1 meV, on average.", "The bands have a gap of 1.15 eV, against a gap of 0.70 eV in r²SCAN with spin–orbit coupling.", "Within 0.3 eV of their bottom, the conduction bands have minima at Γ (one valley).", "The sums count the calculated bands' states within 1.2 eV of the band edges, with BoltzTraP2's limit on the Fermi function's argument (fd._FD_XMAX) set to 60. For the second set, our script finds the mean squared velocity at each energy in bins of 0.005 meV, on up to eight randomly shifted k-meshes.", "BoltzTraP2 interpolated the bands from 279 k-points that symmetry leaves distinct, and misses further points near the edges by about 2 meV. The crystal's lattice planes lie up to 8.0 Å apart, so each k-point near a band edge was put on a line of 16 across the zone, at right angles to those planes. As a check, the sums were repeated with lines of half as many, with other random shifts. That changes the given tables of Seebeck coefficients and conductivities by 5% or less, with a coefficient's size taken as at least 86 μV/K and at most 500.", "The undoped crystal's own electrons and holes change the coefficient by 10 μV/K or more up to 10¹⁸ per cm³ at 900 K, and the second set's often at heavier doping and lower temperature too. Those values hang on the gap, and on giving electrons and holes the same relaxation time.", "The undoped values hang on the gap, and the coefficient above all on the assumption that electrons and holes have the same relaxation time. At 600 K they hold only for a perfect crystal, since a real one's defects can outnumber so few carriers. At 300 K so few carriers cross the gap that they aren't given.", "The remaining notes are on the crystal's structure and ground state.", "At its size, the gap in r²SCAN is typically 20 to 40% too narrow, by our tests, and can be under half the real one."]}, "run_times": {"this_property": ["r²SCAN+SOC single point with band energies, 7 runs (20 atoms, 80 k-points): from 17 s (bands at 4 k-points) to 2.5 min (bands at 77 k-points) on 16 vCPUs, summing to 7.4 min.", "Gaussian-process model of a hybrid's correction to the bands, 3 runs: 1 to 2 s each on 4 vCPUs (AMD EPYC), summing to 4 s.", "HSE06+SOC single point with band energies, 3 runs (20 atoms, 12 k-points, light settings): from 1.8 min (bands at 9 k-points) to 2.5 min (bands at 12 k-points) on 32 vCPUs (AMD EPYC), summing to 6.1 min.", "BoltzTraP2, band interpolation and Boltzmann transport, 2 runs (20 atoms, 8 bands): 10 s (279 irreducible k-points) and 12 s (91 irreducible k-points) on 4 vCPUs (AMD EPYC).", "BoltzTraP2, band interpolation and search for valleys (20 atoms, 8 bands, 54 irreducible k-points): 3 s on 4 vCPUs (AMD EPYC).", "Together these used 5.3 vCPU-hours."]}}